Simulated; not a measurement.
{"formula": "K3Ba2PaS6", "space_group": "C2/m", "property": "effective masses", "method": {"name": "r²SCAN+rVV10 without spin–orbit coupling or phonons, as the bare bands' conductivity masses, averaged over each edge's carriers at 300 K", "program": "The DFT code and BoltzTraP2 26.3.1"}, "notes": ["A carrier's mass is the harmonic mean over directions.", "The distance to the next band is the least at one k-point, among the states within 0.1 eV of the edge.", "A density-of-states mass gives the effective density of states at 300 K, and can lie under the conductivity mass where a band isn't parabolic.", "Values are capped at 50 mₑ. A heavier mass is only rough, and the interpolation's noise can make it far too light.", "In reality an actinide's 5f bands are much changed by spin–orbit coupling and by correlation, which are left out, so the figures for any edge that is made of them are only a rough guide.", "Coordinates of k are in the reciprocal axes of the conventional cell.", "The remaining notes are on the crystal's structure and ground state.", "Few compounds of Pa have been made, so a missing competing phase is likelier than usual.", "The gap in r²SCAN+rVV10 is typically 20 to 30% too narrow, by our tests.", "With spin–orbit coupling a gap in r²SCAN+rVV10 is usually too narrow, so it needn't be nearer the real one than the gap without."], "caution": "Some of these results are doubtful; see the notes after them.", "values": {"electron_mass_mₑ": "over 50", "electron_masses_by_direction_mₑ": {"at 3° from a": 38, "along b": 42, "at 3° from the normal to the ab plane": "over 50"}, "electron_density_of_states_mass_mₑ": 19, "effective_density_of_conduction_states_at_300_K_per_cm3": 2.2e+21, "conduction_bottom_at": "zone-boundary point k = (0, 1, 0.5)", "distance_to_the_next_conduction_band_eV": 0.16, "hole_mass_mₑ": 2.5, "hole_masses_by_direction_mₑ": {"along a": 1.6, "along b": 1.9, "normal to the ab plane": 11}, "hole_density_of_states_mass_mₑ": 5.5, "effective_density_of_valence_states_at_300_K_per_cm3": 3.3e+20, "valence_top_at": "zone-boundary point k = (0.5, 0.5, −0.5)", "distance_to_the_next_valence_band_eV": 0.14}, "structure": {"cell": {"a": 7.627, "b": 13.18, "c": 7.63, "beta": 109.78}, "sites": [["K", "2a", 0, 0, 0], ["K", "4g", 0, 0.3304, 0], ["Ba", "4h", 0, 0.1663, 0.5], ["Pa", "2d", 0, 0.5, 0.5], ["S", "4i", 0.2839, 0, 0.7114], ["S", "8j", 0.2166, 0.3551, 0.7148]], "relaxed_in": "r²SCAN+rVV10", "starting_structure": "a calculated one from the Alexandria database"}, "ground_state": {"method": "r²SCAN+rVV10", "program": "dft", "energy_above_hull_meV_per_atom": 0, "magnetic_order": "none"}, "notes_on_the_results": {"notes": ["Electrons, whose edge lies at the zone-boundary point k = (0, 1, 0.5): 38.4 mₑ at 3° from a, 41.6 along b and 130 at 3° from the normal to the ab plane, with a harmonic mean of 52. Their density-of-states mass, with all bands and valleys, is 19.5 mₑ. At the edge's own wavevector, the next band lies 0.33 eV higher. Among the states within 0.1 eV of the edge, that vertical distance falls to about 0.16 eV.", "The valence band comes within 0.02 eV of its top at the zone-boundary point k = (0, 1, 0.5) too."], "on_the_method": {"known_error": "We have no test on bands as narrow as its electrons', whose masses depend strongly on the functional, and whose real carriers often hop as small polarons."}}, "run_times": {"this_property": ["r²SCAN+rVV10 single point with band energies, 5 runs (12 atoms, 3×3×3 k-mesh): from 12 s (bands at 52 k-points) to 18 s (bands at 320 k-points) on 16 vCPUs (Intel Xeon), summing to 75 s.", "BoltzTraP2, band interpolation and Boltzmann transport (12 atoms, 11 bands, 576 irreducible k-points): 6 s on 4 vCPUs (AMD EPYC).", "Together these used 20 vCPU-minutes."]}}